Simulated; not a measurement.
{"formula": "Na2PtSe2", "space_group": "Cmc2_1", "property": "point defect", "of": {"defect": "N on Se's site", "site": ["Se", "4a", 0, 0.0511, 0.2611]}, "method": {"name": "r²SCAN supercell at one k-point, searched from several starting structures in PBEsol, corrected for its size, and set against HSE06's band edges", "program": "VASP 6.6.1, with our DFT code for the band edges and the permittivity, our DFT code for the search for higher spins, and pydefect 0.10.1 for the correction", "known_error": "Twenty-four acceptors' levels were 0.26 eV from measured ones on average, and mostly too deep; formation energies were 0.5 eV off for Schottky and Frenkel pairs, nearly all in halides, and a like calculation of neutral oxygen vacancies was 0.8 eV off."}, "notes": ["N₂ is taken as no richer than at 1000 K and 1 bar, and all else is at 0 K.", "The remaining notes are on the crystal's structure and ground state.", "The gap in r²SCAN is typically 20 to 30% too narrow, by our tests."], "structure": {"cell": {"a": 3.709, "b": 10.748, "c": 11.309}, "sites": [["Na", "4a", 0, 0.0618, 0], ["Na", "4a", 0, 0.3253, 0.2287], ["Pt", "4a", 0, 0.3632, 0.882], ["Se", "4a", 0, 0.0511, 0.2611], ["Se", "4a", 0, 0.2225, 0.503]], "relaxed_in": "r²SCAN", "starting_structure": "a calculated one from the Materials Project"}, "values": {"host_band_gap_eV": 1.83, "stable_charges": null, "transition_levels": [{"charges": "+1/0", "above_valence_band_eV": null, "below_conduction_band_eV": null}, {"charges": "0/-1", "above_valence_band_eV": 1.46, "below_conduction_band_eV": 0.37}], "formation_energy_with_fermi_level_at_valence_band_top_eV": {"+1": null, "0": 3.31, "-1": 4.77}, "formation_energy_with_fermi_level_in_mid_gap_eV": 3.31, "growth_for_these_energies": {"favours_the_defect": "most", "chemical_potentials_from_elements_at_0_K_eV": {"N": -1.03, "Se": -1.04}, "in_equilibrium_with": ["N₂ gas at 1000 K and 1 bar", "elemental Pt", "solid Na₂Se from the Materials Project"]}, "unpaired_electrons": {"+1": null, "0": 1, "-1": 0}, "capture_of_a_carrier": {"charge_before": -1, "captures": "hole", "zero_phonon_line_eV": 1.46, "relaxation_energy_eV": 0.37, "mean_phonon_energy_meV": 26, "huang_rhys_factor": null, "classical_barrier_to_nonradiative_capture_eV": null, "emission_peak_if_radiative_eV": 1.08, "emission_width_at_300_K_eV": 0.34}}, "ground_state": {"method": "r²SCAN", "program": "our DFT code", "energy_above_hull_meV_per_atom": 0, "magnetic_order": "none"}, "notes_on_the_results": {"notes": ["Charges from +1 to −1 were calculated, in a supercell of 50 atoms whose images lie 10.7 Å apart. There, at one mean-value k-point, away from Γ, VASP relaxed ten defect structures with PBEsol, and then, with r²SCAN, the best at each charge that the defect held. A relaxation stops, often at its first step in the second functional, once it is predicted to gain under 4 meV more in the first or 8 meV in the second, and that gain is counted. One that runs out of steps may have up to 50 meV left. The size correction (after Kumagai and Oba) uses a static permittivity of 7.9 to 16.2 by axis. Of two sites it is on the one that is lowest at a charge of −1, by 0.08 eV in PBEsol. Its other charges were started only there, and on another site its levels may differ.", "Aligned by the mean electrostatic potential, HSE06's valence-band top lies 0.44 eV below r²SCAN's, and its conduction-band bottom 0.26 eV above r²SCAN's, whose gap is 1.13 eV with the supercell's settings. These values leave out spin–orbit coupling, which narrows the ground state's gap by 0.02 eV. Unless it is said below, a deep level stays put while those edges move, so its depth changes by that edge's shift.", "At a charge of −1, it has 2 Pt at 2.11 Å and 5 Na at 2.52 to 2.88 Å, where Se had 2 Pt at 2.48 Å and 5 Na at 2.95 to 3.08 Å, and lies 0.4 Å off the site, and one Na atom has moved 0.8 Å towards the defect's site. At a charge of 0, with one unpaired electron and 57% of the atoms' spin on one N, it has 2 Pt at 2.03 Å and 3 Na at 2.59 to 2.80 Å, where Se had 2 Pt at 2.48 Å and 5 Na at 2.95 to 3.08 Å (of which 2 Na are now 3.51 Å away), and lies 0.5 Å off the site, and one Na atom has moved 0.8 Å towards the defect's site. At a charge of +1, with two unpaired electrons and 50% of the atoms' spin on one N, it has 2 Pt at 1.97 Å and 2 Na at 2.73 Å, where Se had 2 Pt at 2.48 Å and 5 Na at 2.95 to 3.08 Å (of which 3 Na are now 3.36 to 3.57 Å away), and lies 0.6 Å off the site.", "Where a closed shell's last filled and first empty orbitals lay close in energy and were at least partly localised, our DFT code relaxed it in r²SCAN both without spin and as a triplet. For the charge of +1, where they lay 0.15 eV apart, the triplet was then relaxed in VASP too, and there it lies 0.15 eV lower than the closed shell, and so takes its place. No state with opposed spins and no net moment was sought.", "At a charge of −1 the defect can capture a hole from the valence-band top, which frees 1.46 eV. The atoms then move, by 4.9 amu^½ Å in mass-weighted distance, and give 0.37 eV to phonons, so the emission peaks at 1.08 eV. Of that relaxation, 0.14 eV is the correction for the cell's size, mostly for the ions' polarisation beyond it. The motion and its forces are only those within the cell. By the forces that set off that motion, the phonons' mean energy is 26 meV. That makes the band 0.23 eV wide at half its height in the cold, and 0.34 eV at 300 K. The classical barrier to capture and the Huang–Rhys factor are too sensitive to the small forces that were left on the initial structure to be given. Any error in HSE06's gap passes into these energies. Stiff modes rule the phonons' mean energy, so a Huang–Rhys factor made from it would be a lower bound. In our tests in GaN, this method's emission peaks were 0.15 to 0.9 eV too low.", "This method gives each carrier all of its band edge's move from r²SCAN to HSE06, or none of it, though a carrier may really take a part. Carriers that several atoms near the defect share are given none, which may leave the calculated state too low at a charge of +1. So the energy at a charge of +1 turns on that, and isn't settled. That leaves the list of stable charges and the level (+1/0) unsettled.", "Each charge's spin was chosen at a k-point that splits degenerate levels, and in PBEsol unless another came close there or a triplet was run as above, so a higher one may be the true one. Only the nearest neighbours are listed, so longer bonds may be left out.", "With two or more holes, this defect may have a lower structure than the search found, since the atoms around it can then bond or move in more ways than were tried. So the values that this is likeliest to change aren't given, and the others are for the structures that were found.", "The remaining notes are on the crystal's structure and ground state.", "An estimate puts this formula's other structure higher. It rests on a stored DFT result in our DFT code's r²SCAN+rVV10, shifted by a fit to the scale of our DFT code's r²SCAN. Only the shift depends on a structure that a learned potential relaxed."]}, "run_times": {"this_property": ["Our DFT code, r²SCAN single point (10 atoms, 48 k-points): 9 s on 4 vCPUs (AMD EPYC).", "Our DFT code, HSE06 single point with band energies (10 atoms, 96 k-points, bands at 4 k-points): 2.0 min on 16 vCPUs (AMD EPYC).", "Our DFT code, r²SCAN single point with band energies (10 atoms, 96 k-points, bands at 4 k-points): 14 s on 4 vCPUs (AMD EPYC).", "Our DFT code, r²SCAN DFPT Γ-point phonons, permittivity and Born charges with their ground state (10 atoms, 80 k-points, further k-points of its own for the field's response): 51 s on 16 vCPUs (AMD EPYC).", "pydefect, finite-size charge corrections, 17 runs: 2 to 4 s each on 4 vCPUs, summing to 43 s.", "Our DFT code, r²SCAN relaxation of a supercell's atoms, to compare its spins, 2 runs (50 atoms, 1 k-point): 72 s (2 steps) and 20 min (spin-polarised, 9 steps) on 4 vCPUs (Intel Xeon).", "Its runs, timed or not, include those on the perfect crystal, and any on an element, but not those behind its hull of competing phases."]}}